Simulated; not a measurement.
{"formula": "LaY6Al2", "space_group": "C2/m", "property": "relaxed structure and formation energy", "method": {"name": "r²SCAN", "program": "dft", "known_error": "On alloys and other crystals with few anions or none in our tests, it missed measured formation enthalpies by 0.05 eV per atom and volumes by 1.5% on average. Its competing phases and elements may have used any of our builds. Put on one zero, their energies agreed within 0.13 meV per atom in nine of ten, but about one magnetic run in fifty ended in another state."}, "notes": ["A learned potential took the relaxation's first steps, and DFT finished it. No distortion of lower symmetry was looked for, except any that an order of spins or orbitals brings, so the crystal may be unstable against one.", "The hull is built from a list of measured and predicted phases of these elements, in the same method. Most of those were relaxed by a learned potential and then loosely by DFT, which in a few left the potential's cell as it was.", "In our tests the cohesive energies of 22 transition metals missed by 0.4 eV per atom on average, and a compound carries its elements' errors in proportion.", "The states at the Fermi level are averaged over about 0.1 eV.", "A label such as Y1 counts that element's sites, in the structure's order.", "The formation energy is relative to double hcp La, hcp Y (ferromagnetic in r²SCAN, unlike the real metal; the moments lower that metal by about 40 meV per Y atom) and fcc Al.", "Our list of phases has no other structure of this formula, so none was compared."], "caution": "Some of these results are doubtful; see the notes after them.", "structure": {"cell": {"a": 12.739, "b": 3.701, "c": 12.088, "beta": 108.57}, "sites": [["La", "2a", 0, 0, 0], ["Y", "4i", 0.0225, 0, 0.332], ["Y", "4i", 0.3068, 0, 0.1283], ["Y", "4i", 0.3124, 0, 0.4132], ["Al", "4i", 0.3458, 0, 0.7809]], "relaxed_in": "r²SCAN", "before_relaxation": {"source": "a calculated one from the Alexandria database", "space_group": "C2/m", "cell": {"a": 12.628, "b": 3.721, "c": 11.907, "beta": 108.17}, "sites": [["La", "2a", 0, 0, 0], ["Y", "4i", 0.0192, 0, 0.3321], ["Y", "4i", 0.3079, 0, 0.1267], ["Y", "4i", 0.3112, 0, 0.4157], ["Al", "4i", 0.3474, 0, 0.7818]]}}, "values": {"formation_energy_eV_per_atom": -0.179, "energy_above_hull_meV_per_atom": 46, "cohesive_energy_eV_per_atom": 4.16, "band_gap_eV": 0.0, "states_at_fermi_level_per_eV_per_atom": 0.53, "unenhanced_sommerfeld_coefficient_mJ_per_K2_per_mol_of_atoms": 1.25, "density_g_per_cm3": 4.46, "volume_Å3_per_atom": 30.01, "magnetic_order": "antiferromagnetic", "kind_of_order_is_decided_in_this_method": true, "net_moment_μB_per_formula_unit": 0.0, "dimensions_of_bonding": 3, "is_polar": false, "nearest_neighbours_Å": {"Y–Al": 3.09, "La–Al": 3.31}, "neighbours": {"La": "4 Al at 3.31 Å, 2 La at 3.70 Å and 8 Y (2 at 3.72, 4 at 3.78 and 2 at 3.93 Å)", "Y1": "2 Al at 3.09 Å (74° apart), 9 Y at 3.51 to 3.70 Å and 1 La at 3.93 Å", "Y2": "2 Al at 3.13 Å, 7 Y at 3.42 to 3.70 Å and 3 La (1 at 3.72 and 2 at 3.78 Å)", "Y3": "2 Al at 3.16 Å and 10 Y at 3.42 to 3.70 Å [distorted anticuboctahedron]", "Al": "6 Y (2 at 3.09, 2 at 3.13 and 2 at 3.16 Å) and 2 La at 3.31 Å"}, "shortest_distances_of_other_pairs_Å": {"Al–Al": 3.7}, "lowest_mixture_of_other_formulas": [{"formula": "Y2Al", "space_group": "Pnma", "share_of_atoms": 0.556, "formation_energy_eV_per_atom": -0.336, "structure_is_from": "the Materials Project"}, {"formula": "Y", "share_of_atoms": 0.296}, {"formula": "La3Al", "space_group": "P6_3/mmc", "share_of_atoms": 0.148, "formation_energy_eV_per_atom": -0.259, "structure_is_from": "the Materials Project"}], "energy_above_that_mixture_meV_per_atom": 46}, "notes_on_the_results": {"notes": ["DFT often gives a metal weak moments that the real one lacks, so this one's may not be real."]}, "run_times": {"relaxation_and_ground_state": ["The learned potential PET-MAD, first guess at the structure, which DFT may not use (9 atoms): 14 s on 4 vCPUs (AMD EPYC).", "r²SCAN single point, 2 runs (9 atoms): 12 s (36 k-points, spin-polarised) and 12 s (120 k-points, light settings) on 4 vCPUs (AMD EPYC).", "r²SCAN single point, 43 runs (spin-polarised): from 10 s (9 atoms, 120 k-points, light settings) to 2.3 min (18 atoms, 72 k-points, light settings) on 16 vCPUs, summing to 26 min.", "r²SCAN relaxation, 2 runs (spin-polarised, 6 steps): 46 s (9 atoms, 144 k-points) and 67 s (18 atoms, 80 k-points) on 16 vCPUs (AMD EPYC).", "r²SCAN single point with band energies (18 atoms, 196 k-points, bands at 138 k-points, spin-polarised): 82 s on 16 vCPUs (AMD EPYC).", "Together these used 7.8 vCPU-hours."]}}